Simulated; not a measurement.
{"formula": "CoSbS3", "space_group": "Pnma", "property": "point defect", "of": {"defect": "Sb vacancy"}, "method": {"name": "r²SCAN supercell at one k-point, searched from several starting structures in PBEsol, corrected for its size, and set against HSE06's band edges", "program": "VASP 6.6.1, with our DFT code for the band edges and the permittivity, and pydefect 0.10.1 for the correction"}, "notes": ["Charges from +1 to −3 were calculated, in a supercell of 80 atoms whose images lie 11.1 Å apart. There, at one mean-value k-point, away from Γ, VASP relaxed 33 defect structures with PBEsol, and then, with r²SCAN, the best at each charge that the defect held. A relaxation stops, often at its first step in the second functional, once it is predicted to gain under 4 meV more in the first or 8 meV in the second, and that gain is counted. One that runs out of steps may have up to 50 meV left. The size correction (after Kumagai and Oba) uses a static permittivity of 19 to 62 by axis.", "At a charge of −1 or above, the vacancy's holes can bond the anions around it in many ways. So further starting structures brought those anions together, or moved one towards the empty site. The most promising new structures, if any, were also relaxed in r²SCAN, and count where it finds them clearly lower. A still lower one isn't ruled out."], "caution": "Some of these results are doubtful; see the notes after them.", "structure": {"cell": {"a": 8.502, "b": 3.537, "c": 12.551}, "sites": [["Co", "4c", 0.1565, 0.25, 0.0463], ["Sb", "4c", 0.0191, 0.25, 0.6653], ["S", "4c", 0.1831, 0.25, 0.4925], ["S", "4c", 0.2813, 0.25, 0.2067], ["S", "4c", 0.4991, 0.25, 0.5969]], "relaxed_in": "r²SCAN", "starting_structure": "a calculated one from the Alexandria database"}, "values": {"host_band_gap_eV": 1.05, "stable_charges": [1, -1, -3], "further_charges_may_be_stable": true, "transition_levels": [{"charges": "+1/-1", "above_valence_band_eV": 0.08, "below_conduction_band_eV": 0.98}, {"charges": "-1/-3", "above_valence_band_eV": 0.65, "below_conduction_band_eV": 0.4}], "formation_energy_with_fermi_level_at_valence_band_top_eV": {"+1": 1.26, "-1": 1.41, "-2": 2.09, "-3": 2.71}, "formation_energy_with_fermi_level_in_mid_gap_eV": 0.89, "growth_for_these_energies": {"favours_the_defect": "most", "chemical_potentials_from_elements_at_0_K_eV": {"Sb": -0.49}, "in_equilibrium_with": ["the phases into which the crystal would decompose, in its place", "solid CoS₂ from the Materials Project", "solid Co₃S₄ from the Materials Project", "solid Sb₂S₃ from the Materials Project"]}}, "ground_state": {"method": "r²SCAN", "program": "our DFT code", "energy_above_hull_meV_per_atom": 36, "magnetic_order": "none"}, "notes_on_the_results": {"notes": ["Aligned by the mean electrostatic potential, HSE06's valence-band top lies 0.39 eV below r²SCAN's, and its conduction-band bottom 0.20 eV above r²SCAN's, whose gap is 0.46 eV with the supercell's settings. These values leave out spin–orbit coupling, which hardly changes the ground state's gap. Unless it is said below, a deep level stays put while those edges move, so its depth changes by that edge's shift.", "The level (+1/−1) is where those two charges cross, but the charge 0 may be stable between them, since its hole might trap itself in so polar a crystal, and no distortion that would trap it was calculated. The charge of +1 may not be stable at all, since the state at a charge of 0 may lie lower. The level (−1/−3) takes more than one electron at once, but there the charge −2 lies 0.03 eV higher, so near that a negative U isn't shown.", "At a charge of −3, its 4 nearest S (at first 2.51 to 2.99 Å away) move by under 0.05 Å on average. At a charge of −1, one S atom nearby moves 1.0 Å towards the site, and then has 1 S at 2.10 Å and 1 Co at 2.30 Å. At a charge of +1, one S atom nearby moves 2.0 Å, into the empty site, and then has 2 S at 2.08 to 2.11 Å.", "These energies put the crystal 36 meV per atom above its competing phases of other formulas, so it is taken as level with them, which narrows the chemical potentials' range or fixes them.", "The following capture's numbers are only for information, and aren't settled, since its level may in truth be shallow. At a charge of −3 the defect can capture a hole from the valence-band top, which frees 0.62 eV. The atoms then move, by 3.6 amu^½ Å in mass-weighted distance, and give 0.20 eV to phonons, so the emission peaks at 0.42 eV. Of that relaxation, 0.04 eV is the correction for the cell's size, mostly for the ions' polarisation beyond it. The motion and its forces are only those within the cell. By the forces that set off that motion, the phonons' mean energy is 14 meV, and so the Huang–Rhys factor is 15. That makes the band 0.12 eV wide at half its height in the cold, and 0.24 eV at 300 K. The two states' parabolas cross 0.22 eV up, which is the classical barrier to capture without light. Any error in HSE06's gap passes into these energies. This capture is at the level (−2/−3), 0.62 eV above the valence-band top and 0.44 eV below the conduction-band bottom. That isn't among the levels above, since the state at a charge of −2 misses being stable by 0.03 eV where it comes nearest. In that state, with one unpaired electron and 75% of the atoms' spin on one S and two Co, its 4 nearest S (at first 2.51 to 2.99 Å away) move about 0.05 Å outwards.", "These further numbers aren't settled. With a calculated band mass of 0.78 free-electron masses, a hydrogen-like model would bind the hole at a charge of 0 by roughly 0.011 eV.", "With the Fermi level less than 0.15 eV below the conduction-band bottom its energy is below zero, so it would form until it had pushed the Fermi level back.", "The level (+1/−1) lies inside r²SCAN's own valence band, and would leave the gap if it moved with that edge to HSE06's. The level (+1/−1) lies so near the valence-band top that the charge +1 may not be stable. Only the nearest neighbours are listed, so longer bonds may be left out. HSE06 may make the gap of a non-magnetic compound of Co far too wide, as it does pyrite's by over 1 eV, so levels may lie nearer one edge or both than is given. The edges' error also passes into the formation energies of charged states, and of those with a shallow or localised carrier.", "The remaining notes are on the crystal's structure and ground state.", "In r²SCAN, a gap as narrow as this crystal's is often half the real one, or less."], "on_the_method": {"known_error": "This sort of defect wasn't checked systematically, but donors' levels deeper than 0.1 eV were 0.4 eV from measured ones on average, and anion vacancies' 0.6 eV; formation energies were 0.5 eV off for Schottky and Frenkel pairs, nearly all in halides, and a like calculation of neutral oxygen vacancies was 0.8 eV off."}}, "run_times": {"this_property": ["Our DFT code, r²SCAN single point (20 atoms, 32 k-points): 16 s on 4 vCPUs (Intel Xeon).", "Our DFT code, r²SCAN single point (20 atoms, 165 k-points): 17 s on 16 vCPUs (Intel Xeon).", "Our DFT code, HSE06 single point with band energies (20 atoms, 48 k-points, bands at 5 k-points): 94 s on 32 vCPUs (AMD EPYC).", "Our DFT code, r²SCAN single point with band energies (20 atoms, 64 k-points, bands at 4 k-points): 33 s on 4 vCPUs (Intel Xeon).", "Our DFT code, r²SCAN DFPT Γ-point phonons, permittivity and Born charges with their ground state (20 atoms, 60 k-points, further k-points of its own for the field's response): 5.7 min on 16 vCPUs (Intel Xeon).", "Our DFT code, r²SCAN DFPT Γ-point phonons with their ground state (20 atoms, 240 k-points): 4.7 min on 16 vCPUs (Intel Xeon).", "pydefect, finite-size charge corrections, 44 runs: 2 to 5 s each on 4 vCPUs, summing to 1.8 min.", "Its runs, timed or not, include those on the perfect crystal, and any on an element, but not those behind its hull of competing phases."]}}